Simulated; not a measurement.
{"formula": "Y2Pt3Ga5", "space_group": "Cmc2_1", "property": "plasma frequency and Fermi velocity", "method": {"name": "r²SCAN", "program": "The DFT code and BoltzTraP2 26.3.1", "known_error": "In our tests on 28 metals, its plasma frequencies missed the measured ones by 13% in the median and were mostly too high, most of all in the magnets Fe and FeSn, at 1.7 and 2.6 times the measured."}, "notes": ["BoltzTraP2 interpolated the bands from 307 irreducible k-points. The sums over the Fermi surface are at 300 K, without spin–orbit coupling. The plasma frequency is Drude's, unscreened. All electrons are taken to have one mean free path λ, which isn't calculated. Correlations that make electrons heavier are left out."], "structure": {"cell": {"a": 4.327, "b": 24.654, "c": 6.728}, "sites": [["Y", "4a", 0, 0.0165, 0], ["Y", "4a", 0, 0.3252, 0.0219], ["Pt", "4a", 0, 0.1059, 0.732], ["Pt", "4a", 0, 0.2747, 0.5348], ["Pt", "4a", 0, 0.4472, 0.7838], ["Ga", "4a", 0, 0.1037, 0.3393], ["Ga", "4a", 0, 0.2058, 0.8304], ["Ga", "4a", 0, 0.2083, 0.2335], ["Ga", "4a", 0, 0.3775, 0.4879], ["Ga", "4a", 0, 0.4491, 0.1781]], "relaxed_in": "r²SCAN", "starting_structure": "a calculated one from the Alexandria database"}, "values": {"plasma_frequency_eV": 3.73, "rms_fermi_velocity_1e5_m_per_s": 4.9, "resistivity_times_mean_free_path_1e-16_ohm_m2": 18.6, "lowest_plasma_frequency_eV": 1.92, "highest_plasma_frequency_eV": 5.37, "resistivity_times_mean_free_path_along_best_axis_1e-16_ohm_m2": 9.6, "resistivity_times_mean_free_path_along_worst_axis_1e-16_ohm_m2": 60.3}, "ground_state": {"method": "r²SCAN", "program": "dft", "energy_above_hull_meV_per_atom": 3, "magnetic_order": "none"}, "notes_on_the_results": {"notes": ["The plasma frequency is 5.37 eV along a, 3.06 along c and 1.92 along b, with a root mean square of 3.73. On their own k-mesh, these sums have 0.40 states per eV and atom at the Fermi level.", "The resistivity times λ is 9.60 × 10⁻¹⁶ Ω m² along a, 24.6 along c and 60.3 along b, with a harmonic mean of 18.6."]}, "run_times": {"this_property": ["r²SCAN single point with band energies, 5 runs (20 atoms, 120 k-points): from 28 s (bands at 62 k-points) to 3.3 min (bands at 320 k-points) on 16 vCPUs, summing to 8.3 min.", "BoltzTraP2, band interpolation and Boltzmann transport, 3 runs (20 atoms): from 5 s (11 bands, 62 irreducible k-points) to 5 s (12 bands, 307 irreducible k-points) on 4 vCPUs (AMD EPYC), summing to 15 s.", "Together these used 2.2 vCPU-hours."]}}